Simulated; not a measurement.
{"title": "On fluorinated monoclinic ZrO₂(-111), with 18.0 F per nm², one Zr atom takes 2 CH₃CN", "sort": "ligand addition", "process": "A model of a step in thermal atomic layer etching. Materials and reagents are varied systematically, so this pair needn't be a known or workable etch.", "surface": "fluorinated monoclinic ZrO₂(-111), with 18.0 F per nm². The reacting atom is one of the top Zr atoms, chosen for its bonds to F. As prepared it has 5 F and 3 O as neighbours, of which 1 F is terminal. But the starting surface here is a rebuilt form that a search found, 0.85 eV below the prepared one in r²SCAN+rVV10, in which the Zr atom has already come out onto the surface, 6.4 Å from its site, and has 6 F as neighbours. An O and an F have also traded sites 8 Å from that atom, which gives 0.2 eV of that gain.", "notation": "Each energy is that of its equation's right side less the left, so it's negative where energy is released. What isn't in square brackets is a gas.", "series": [{"series": "On fluorides and fluorinated surfaces, a metal atom takes 2 CH₃CN", "what_changes": "the surface", "here": "fluorinated monoclinic ZrO₂(-111), with 18.0 F per nm²"}, {"series": "On fluorinated monoclinic ZrO₂(-111), with 18.0 F per nm², one Zr atom takes 2 of a neutral base", "what_changes": "the ligand", "here": "CH₃CN"}, {"series": "On fluorinated monoclinic ZrO₂(-111), with 18.0 F per nm², one Zr atom takes one CH₃CN after another", "what_changes": "their number", "here": 2}], "method": {"slab": "The slab was cut from the bulk crystal, with 3 trilayers, of which the lowest is held. Some of the top layer's O were each exchanged for two F, at places that were sought with the learned potential PET-MAD and ranked in r²SCAN+rVV10. That layer is an oxyfluoride, with about a quarter of the F below the surface. Its back has the same ending, which is held too. For this record DFT relaxed all but the 48 held atoms of the slab's 132 (Zr₃₆O₄₈F₄₈), in a periodic cell of 11.97 by 12.18 Å at 114° (1.33 nm²) that is 30 Å high.", "dft": "Plane-wave PAW DFT in our DFT code, with a cutoff of 570 eV (around which the plane waves fade out), the Γ point alone, Gaussian smearing of 0.02 eV and a dipole correction. Each gas is one molecule in a box, at the same cutoff. Structures were converged on r²SCAN+rVV10's own forces, to 0.03 eV/Å unless a doubt says otherwise, by our optimiser, in which a learned potential only chooses the next point. Each energy is then a single point with a search for lower electronic states, magnetic ones included. The values in HSE06-D3(BJ), rev-vdW-DF2, RPBE and ωB97M-V are such single points on r²SCAN+rVV10's structures, and not those methods' own minima or saddles. RPBE has no dispersion term, so can put a state that dispersion binds, as it does a large adsorbed molecule, far too high.", "search": "Each changed surface was searched with the potential PET-MAD-S 1.6, learned from r²SCAN without spin, with D3(BJ) added, in 576 to 768 relaxations from random starts, short hot dynamics, ligands placed anew and hops of anions. Only forms in which every ligand is whole and bonded to the reacting atom, and no other metal atom has moved by over 1.6 Å, were counted. Those counts include a deeper search, from new starts and with more moves of anions, for the starting surface, the surface with 1 CH₃CN on its Zr atom, the surface with 2 CH₃CN on its Zr atom and the surface without its Zr atom and 4 F. The prepared surface stays the start unless DFT puts another form over 0.1 eV lower. A further search began from a form of the state before that DFT had relaxed. The vacancy was also searched without the limit on moves, which found nothing over 0.1 eV below the given form. More starts were then made from these states' forms and their relatives' (with other ligands, or more or fewer, on this slab or a like one), and most were first relaxed and ranked with a second learned potential. Such a start led DFT to the given form of [the starting surface], [the surface with 1 CH₃CN on its Zr atom] and [the surface without its Zr atom and 4 F]. This record's counts and times leave out that ranking, and the starts that weren't kept. Molecules' shapes and spins were searched with the learned potential OrbMol-v2. DFT relaxed the lowest one or few of each, and its own lowest is given. A lower form may exist."}, "known_errors": ["This sort of step hasn't been checked against measurements on surfaces.", "A search with twice the effort and another seed led DFT to a form of one of the changed surfaces over 0.1 eV lower in 11 of 46 repeated cases (by up to 1.33 eV). Those repeats were made without any deeper search. On halides, slabs with 1.5 to 2.1 times the atoms changed 12 cases' energies by 0.076 eV on average (2.1% of their mean size), and by at most 0.22. VASP, on the same structures and where it found the same total moments, changed 26 cases' energies by 0.035 eV on average (1.3% of their mean size), and by at most 0.18. A finer k-mesh changed 24 cases' energies by 0.007 eV on average (0.2% of their mean size), and by at most 0.08.", "With two or more ligands on the atom, one search alone can miss a far lower form. ", "Molecules and crystals passed our check of the changes between like cases, against measured or tabulated enthalpies, which include the vibrations that these energies lack. r²SCAN+rVV10's mean errors, with their shares of the enthalpies' mean size, were 0.17 eV (5%) for 19 sublimations of halides, 0.10 eV (9%) for 13 gaseous dimers and adducts, 0.31 eV (33%) for 9 gas reactions that each exchange two to four F for Cl (half of it from InF₃ alone) and 0.33 eV (35%) for 4 reactions that form gaseous acetylacetonates. In the first two groups its values mostly lie above the enthalpies. On r²SCAN+rVV10's structures the four shares were 4, 8, 50 and 52% in HSE06-D3(BJ); 11, 10, 39 and 46% in rev-vdW-DF2; 43, 42, 41 and 53% in RPBE; 4, 5, 35 and 24% in ωB97M-V.", "Energies are electronic ones, extrapolated to no smearing, with no zero-point, thermal or entropy terms and no spin–orbit coupling. They hold for this slab and coverage, and the slab's size wasn't varied for this case.", "These are differences between minima. No barrier was calculated, nor any decomposition of the ligands, and each gas is the one written molecule, though some would condense or form larger ones."], "doubts": ["Some of these results are doubtful; see the notes after them."], "values": [{"quantity": "energy to take up the last ligand", "definition": "[the surface with 1 CH₃CN on its Zr atom] + CH₃CN → [the surface with 2 CH₃CN on its Zr atom]", "eV": {"r²SCAN+rVV10": -1.13, "HSE06-D3(BJ)": -0.98, "rev-vdW-DF2": -0.9, "RPBE": 0.06, "ωB97M-V": -1.13}, "agreement": "The 4 methods with dispersion agree on the sign, and span 0.23 eV, or 20% of r²SCAN+rVV10's value. RPBE, without dispersion, has the opposite sign to r²SCAN+rVV10."}, {"quantity": "energy for the atom to leave with its ligands", "definition": "[the surface with 2 CH₃CN on its Zr atom] → [the surface without its Zr atom and 4 F] + ZrF₄(CH₃CN)₂", "eV": {"r²SCAN+rVV10": 4.13, "HSE06-D3(BJ)": 3.9, "rev-vdW-DF2": 3.24, "RPBE": 0.33, "ωB97M-V": 4.26}, "agreement": "The 4 methods with dispersion agree on the sign, and span 1.02 eV, or 25% of r²SCAN+rVV10's value. RPBE, without dispersion, has the same sign as r²SCAN+rVV10."}, {"quantity": "energy for the atom to leave as its plain halide", "definition": "[the starting surface] → [the surface without its Zr atom and 4 F] + ZrF₄", "eV": {"r²SCAN+rVV10": 2.66, "HSE06-D3(BJ)": 2.46, "rev-vdW-DF2": 2.09, "RPBE": 0.89, "ωB97M-V": 2.71}, "agreement": "The 4 methods with dispersion agree on the sign, and span 0.62 eV, or 23% of r²SCAN+rVV10's value. RPBE, without dispersion, has the same sign as r²SCAN+rVV10."}, {"quantity": "energy of the whole removal from this site", "definition": "[the starting surface] + 2 CH₃CN → [the surface without its Zr atom and 4 F] + ZrF₄(CH₃CN)₂", "eV": {"r²SCAN+rVV10": 1.35, "HSE06-D3(BJ)": 1.28, "rev-vdW-DF2": 0.98, "RPBE": 0.27, "ωB97M-V": 1.42}, "agreement": "The 4 methods with dispersion agree on the sign, and span 0.44 eV, or 33% of r²SCAN+rVV10's value. RPBE, without dispersion, has the same sign as r²SCAN+rVV10."}], "notes": ["With 1 CH₃CN, 1 of the surface's own O has changed site. That state's energy includes this, on which the methods can differ much.", "In the search for the surface with 2 CH₃CN on its Zr atom, the learned potential met a form 0.18 eV below its own lowest, in which a ligand was no longer bonded to the reacting atom, and which DFT didn't calculate. That form was passed over, so the state may be metastable.", "With 2 CH₃CN, 1 of the surface's own O has changed site. That state's energy includes this, on which the methods can differ much.", "With 2 CH₃CN, the Zr atom has moved 6.4 Å from its place in the rebuilt surface."], "states": {"about": "All of these are r²SCAN+rVV10's, unless a key names another method. An atom's number is its place in the cell, and a bonded neighbour is any atom within about 1.3 times the sum of the covalent radii. A slab's gap and edges are those of the whole thin slab at its k-points, surface states and underside included, so they aren't the material's own. Where a molecule has no bound empty level, its LUMO is a state of its box. The dipole is the whole cell's, and is positive where its positive end is on top. Numbers differ from state to state. Positions are those of the reacting atom, its ligands and their bonded neighbours, or of the atoms around a vacancy, with the vacuum along +z.", "each": [{"state": "the starting surface", "formula": "Zr₃₆O₄₈F₄₈", "other_starts_relaxed_by_dft_lie_higher_by_eV": [0.19, 0.33, 0.33, 0.37, 0.37, 0.43, 0.43, 0.85], "bonded_neighbours_Å": {"Zr112": "F128 1.89, F131 1.89, F95 1.90, F124 2.22, F130 2.22, F127 2.24"}, "bonds_that_tie_it_to_the_surface_Å": {"Zr112": [2.22, 2.22, 2.24]}, "bader_charges_e": {"Zr112": 2.82}, "gap_eV": {"r²SCAN+rVV10": 4.6, "HSE06-D3(BJ)": 5.74}, "band_edges_from_the_vacuum_eV": {"r²SCAN+rVV10": {"highest_filled": -9.79, "lowest_empty": -5.18}, "HSE06-D3(BJ)": {"highest_filled": -10.65, "lowest_empty": -4.91}}, "dipole_e_Å": -0.2, "positions_Å": "F95 0.27 -3.77 18.82; Zr112 -0.48 -2.16 18.16; F124 -1.20 -0.70 16.65; F127 0.88 -2.41 16.40; F128 -1.99 -1.82 19.26; F130 -1.85 -3.40 16.92; F131 0.73 -0.84 18.77"}, {"state": "the surface with 1 CH₃CN on its Zr atom", "formula": "Zr₃₆C₂H₃NO₄₈F₄₈", "other_starts_relaxed_by_dft_lie_higher_by_eV": [0.33, 0.33, 0.37, 0.65, 0.75, 1.15, 1.16, 1.36, 1.39], "bonded_neighbours_Å": {"Zr112": "F95 1.89, F131 1.89, F130 2.06, F127 2.15, F124 2.15, N133 2.26"}, "bonds_that_tie_it_to_the_surface_Å": {"Zr112": [2.06, 2.15, 2.15]}, "ligands'_bonds_to_metal_atoms_Å": ["CH₃CN: N133–Zr112 2.26"], "rise_from_its_starting_place_Å": -0.11, "bader_charges_e": {"Zr112": 2.84, "N133": -1.45, "sum over the ligands": 0.12}, "gap_eV": {"r²SCAN+rVV10": 4.58, "HSE06-D3(BJ)": 5.72}, "dipole_e_Å": 0.8}, {"state": "the surface with 2 CH₃CN on its Zr atom", "formula": "Zr₃₆C₄H₆N₂O₄₈F₄₈", "other_starts_relaxed_by_dft_lie_higher_by_eV": [0.06, 0.25, 0.25, 0.37, 1.63, 1.75, 1.88, 1.89], "bonded_neighbours_Å": {"Zr112": "F95 1.89, F132 2.07, F121 2.10, F101 2.11, F102 2.13, N133 2.32, N139 2.33"}, "bonds_that_tie_it_to_the_surface_Å": {"Zr112": [2.07, 2.1, 2.11, 2.13]}, "ligands'_bonds_to_metal_atoms_Å": ["CH₃CN: N133–Zr112 2.32", "CH₃CN: N139–Zr112 2.33"], "rise_from_its_starting_place_Å": -0.56, "bader_charges_e": {"Zr112": 2.84, "N133": -1.4, "N139": -1.4, "sum over the ligands": 0.21}, "gap_eV": {"r²SCAN+rVV10": 4.6, "HSE06-D3(BJ)": 5.74}, "band_edges_from_the_vacuum_eV": {"r²SCAN+rVV10": {"highest_filled": -7.83, "lowest_empty": -3.22}, "HSE06-D3(BJ)": {"highest_filled": -8.68, "lowest_empty": -2.94}}, "dipole_e_Å": 1.22, "positions_Å": "F95 -6.09 2.34 19.30; F101 -4.33 0.64 16.26; F102 -4.40 3.03 16.41; Zr112 -5.57 1.71 17.60; F121 -6.87 3.13 16.77; F132 -7.15 0.49 17.05; N133 -5.23 -0.35 18.60; C134 -5.10 -1.50 18.65; C135 -4.95 -2.92 18.69; H136 -3.96 -3.19 18.30; H137 -5.71 -3.38 18.06; H138 -5.05 -3.27 19.72; N139 -3.44 1.84 18.52; C140 -2.29 1.86 18.58; C141 -0.86 1.88 18.64; H142 -0.53 2.36 19.56; H143 -0.48 0.86 18.58; H144 -0.47 2.43 17.78"}, {"state": "CH₃CN", "formula": "C₂H₃N", "bader_charges_e": {"N1": -1.26}}, {"state": "the surface without its Zr atom and 4 F", "formula": "Zr₃₅O₄₈F₄₄", "other_starts_relaxed_by_dft_lie_higher_by_eV": [0.06, 0.09, 0.1, 0.12, 0.15, 1.17, 1.21, 1.3, 1.33, 1.37], "bonded_neighbours_Å": {"F123": "Zr105 1.89", "F126": "Zr111 1.89", "F121": "Zr102 1.89", "Zr105": "F123 1.89, F99 2.23, O92 2.12, O109 2.15, O89 2.19, O86 2.23, O79 2.25", "F124": "Zr106 1.90", "Zr112": "F127 1.88, F117 2.12, F100 2.24, F114 2.41, O85 2.06, O109 2.15, O89 2.16", "Zr106": "F124 1.90, F119 2.19, O88 2.11, O108 2.13, O85 2.16, O91 2.25, O80 2.30"}, "gap_eV": {"r²SCAN+rVV10": 4.55, "HSE06-D3(BJ)": 5.69}, "dipole_e_Å": 0.01, "positions_Å": "Zr105 8.45 9.46 14.56; Zr106 14.61 13.20 14.60; Zr112 11.37 10.92 15.24; F121 5.50 10.90 16.69; F123 8.24 9.57 16.44; F124 14.81 12.93 16.47; F126 4.81 7.33 17.01"}, {"state": "ZrF₄(CH₃CN)₂", "formula": "ZrC₄H₆N₂F₄", "bonded_neighbours_Å": {"Zr1": "F4 1.92, F3 1.92, F2 1.95, F5 1.95, N12 2.46, N6 2.46"}, "bader_charges_e": {"Zr1": 2.79, "F2": -0.73, "F3": -0.71, "F4": -0.71, "F5": -0.73, "N6": -1.33, "N12": -1.33}, "homo_lumo_gap_eV": {"r²SCAN+rVV10": 6.72, "HSE06-D3(BJ)": 8.17}, "positions_Å": "Zr1 10.58 11.13 9.68; F2 9.01 11.17 10.83; F3 10.18 12.52 8.42; F4 11.89 12.02 10.77; F5 11.69 9.94 8.61; N6 10.98 9.24 11.20; C7 11.27 8.45 11.98; C8 11.64 7.46 12.96; H9 12.69 7.59 13.23; H10 11.02 7.57 13.85; H11 11.50 6.46 12.55; N12 8.93 9.84 8.39; C13 8.14 9.36 7.71; C14 7.16 8.75 6.85; H15 6.78 9.49 6.15; H16 6.32 8.37 7.45; H17 7.60 7.93 6.30"}, {"state": "ZrF₄", "formula": "ZrF₄", "bonded_neighbours_Å": {"Zr1": "F5 1.90, F3 1.90, F2 1.90, F4 1.90"}, "bader_charges_e": {"Zr1": 2.75, "F5": -0.69}}]}, "notes_on_the_results": {"doubts": ["In the surface with 2 CH₃CN on its Zr atom, 4 atoms that lay over 6 Å from the site have moved by over 0.9 Å, so its energy includes a wider rearrangement, and may depend on the cell."]}, "run_times": ["r²SCAN+rVV10 relaxation in our DFT code, with the learned potential PET-MAD choosing the steps, 49 runs (127 to 144 atoms): 41 to 319 s each on 16 vCPUs (AMD EPYC, AMD EPYC 9755, Intel Xeon).", "r²SCAN+rVV10 single point in our DFT code, with a search for lower electronic states, 49 runs (127 to 144 atoms): 79 to 787 s each on 16 vCPUs (AMD EPYC, AMD EPYC 9755, Intel Xeon, Intel Xeon 6975P-C).", "search for low forms with the learned potential PET-MAD and D3(BJ), 12 runs (127 to 144 atoms): 1,412 to 6,424 s each on 16 vCPUs (AMD EPYC, Intel Xeon).", "search for low forms with the learned potential PET-MAD and D3(BJ), 2 runs (132 atoms): 2,909 to 4,368 s each on 32 vCPUs (AMD EPYC, Intel Xeon).", "rev-vdW-DF2 single point in our DFT code, with a search for lower electronic states, 5 runs (127 to 144 atoms): 64 to 159 s each on 16 vCPUs (AMD EPYC, AMD EPYC 9755).", "RPBE single point in our DFT code, with a search for lower electronic states, 5 runs (127 to 144 atoms): 79 to 111 s each on 16 vCPUs (AMD EPYC 9755, Intel Xeon 6975P-C).", "HSE06-D3(BJ) single point in our DFT code, with a search for lower electronic states, 5 runs (127 to 144 atoms): 18 to 23 s each on one H100.", "ωB97M-V single point in our DFT code, with a search for lower electronic states, 5 runs (127 to 144 atoms): 46 to 79 s each on one H100.", "search for a molecule's low forms with the learned potential OrbMol-v2, 3 runs (5 to 17 atoms): 13 to 50 s each on 8 vCPUs (AMD EPYC, Intel Xeon).", "r²SCAN+rVV10 relaxation of a molecule in our DFT code, with the learned potential OrbMol-v2 choosing the steps, 3 runs (5 to 17 atoms): 17 to 52 s each on 16 vCPUs (AMD EPYC).", "r²SCAN+rVV10 single point of a molecule in our DFT code, with a search for lower electronic states, 2 runs (5 to 6 atoms): 44 to 62 s each on 8 vCPUs (AMD EPYC, Intel Xeon).", "rev-vdW-DF2 single point of a molecule in our DFT code, with a search for lower electronic states, 2 runs (5 to 6 atoms): 20 to 24 s each on 8 vCPUs (AMD EPYC).", "RPBE single point of a molecule in our DFT code, with a search for lower electronic states, 2 runs (5 to 6 atoms): 12 s each on 8 vCPUs (AMD EPYC).", "HSE06-D3(BJ) single point of a molecule in our DFT code, with a search for lower electronic states (6 atoms): 26 s on 8 vCPUs (AMD EPYC).", "a run of our DFT code that needed more memory (6 atoms): 226 s on 8 vCPUs (Intel Xeon).", "ωB97M-V single point of a molecule in our DFT code, with a search for lower electronic states (6 atoms): 77 s on 16 vCPUs (AMD EPYC).", "r²SCAN+rVV10 single point of a molecule in our DFT code, with a search for lower electronic states (17 atoms): 392 s on 16 vCPUs (Intel Xeon).", "rev-vdW-DF2 single point of a molecule in our DFT code, with a search for lower electronic states (17 atoms): 43 s on 16 vCPUs (AMD EPYC).", "RPBE single point of a molecule in our DFT code, with a search for lower electronic states (17 atoms): 23 s on 16 vCPUs (Intel Xeon 6975P-C).", "HSE06-D3(BJ) single point of a molecule in our DFT code, with a search for lower electronic states (17 atoms): 11 s on one H100.", "ωB97M-V single point of a molecule in our DFT code, with a search for lower electronic states (17 atoms): 29 s on one H100.", "HSE06-D3(BJ) single point of a molecule in our DFT code, with a search for lower electronic states (5 atoms): 12 s on one H200.", "ωB97M-V single point of a molecule in our DFT code, with a search for lower electronic states (5 atoms): 14 s on one H200."]}